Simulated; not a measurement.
{"film": "amorphous In–Zn oxide (In:Zn = 5:1)", "defect": "an oxygen vacancy", "method": "Plane-wave PAW DFT in VASP 6.6.1, with the potentials In_d, Ga_d_GW, Zn, O and H, at 450 eV, in a periodic amorphous cell of about 72 metal atoms, made self-consistent at the one k-point (¼, ¼, ¼). Each run begins with a rough one in PBEsol, which in a charged cell gives a BRMIX warning, as it starts from neutral atoms. Every run is a single point at a structure that r²SCAN relaxed in our DFT code, in a cell that a learned potential had quenched. A defect's structure is a minimum from a search about one site. It needn't be the lowest there, nor its charge the stable one. The cell has one defect for about 100 O, and a uniform background cancels any charge. Its O are matched to the perfect film's by the least movement, which also names any vacant site, and a distance from the defect is from the nearest of that site and its H. r²SCAN and LAK are meta-GGAs, and HSE06 is a screened hybrid. A shift is a core electron's binding energy, as XPS sees it, less its element's mean in the perfect cell. An initial-state shift has no hole, and is that of the depth of r²SCAN's 1s level, for the metals too. A shift with the hole comes from the cost in total energy of taking an electron from one atom's O 1s, In 3d, Ga 2p or Zn 2p shell and out of the cell, while the valence electrons relax, without spin, and the atoms and the other core electrons are held. That cost less the 1s level's depth is set against its mean over eight O, or two atoms of that metal, drawn at random from the perfect cell, and the difference is added to the initial-state shift. A defect's cell is aligned with the perfect one on the levels of the half of the atoms that lie furthest from the defect. The atoms described are any hydroxyl's O, the nearest metal to any H on metal and, where electrons are trapped, the nearby metal or pair of metals whose spheres gain most s electrons in r²SCAN. Beside an H, those must also match the metals that hold the electrons in our DFT code. If that leaves no O or no metal, the most changed one is added, which is that within 4 Å whose 1s level the defect moves most, up or down. In, Ga and Zn count as bonded to O within 2.65, 2.35 and 2.5 Å, and to H within 2.45, 2.2 and 2.25, and H to O within 1.3.", "film's_making": "The film is modelled by 7 cubic, periodic and stoichiometric cells of 174 atoms, with no surface and no hydrogen of their own. A learned potential cooled each from a melt, at 30 K/ps from 1,900 to 700 K, at no pressure. Most compositions were cooled more slowly, but those like this one then tend to crystallise. 1 more of this film's cells was dropped for beginning to crystallise. r²SCAN relaxed the cells to zero pressure, though a cube keeps a shear stress of about 1 GPa, and aged them: it put a vacancy (neutral, and +2) or a proton at each O, or a hydride beside each metal atom, relaxed, undid that and relaxed again, and kept any form that was over 0.04 eV lower with no O–O or metal–metal bond. A wider search can still find lower ones. A sputtered or ALD film isn't made so, and its structure may differ.", "known_errors": "An initial-state shift can have the wrong sign beside a defect: in our first 450 or so defects, r²SCAN's hole added 0.4 to 1.0 eV at a hydroxyl, and took 0.3 to 1.0 eV from a metal with trapped electrons, 0.2 ± 0.1 from a hydride's metal and 0.1 ± 0.2 from an O beside a vacancy. Beside a charged defect that was alone, with no free carriers, the shifts would be roughly 0.2 eV higher for each positive charge and lower for each negative one, which can be 100% of them, and that isn't added. The few drawn atoms leave the zero of the shifts with a hole unsure by about 0.04 eV, or 8% of a shift of 0.5 eV. In five defects' cells, a cutoff of 600 eV or four k-points moved r²SCAN's shifts by at most 0.01 eV, or 2% of their mean size. Between gases, such shifts were within about 5% of those of PySCF with all electrons, though each metal had only two or three gases. No larger cell was tried, and no second code has repeated a film.", "lab_check": "Against hydroxyls' measured O 1s shifts in eight crystalline hydroxides and oxyhydroxides, r²SCAN's were 14% (0.16 eV) off on average, mostly too small, which passes our bar of 25%. LAK's and HSE06's were 12% off. In amorphous InGaZnO₄, ZnGa₂O₄ and ZnAl₂O₄, seven separations of O 1s from a metal's line, less the same in that metal's own oxide, were 92% (0.23 eV) off in r²SCAN, which misses that bar, though the sources themselves scatter by 0.1 to 0.3 eV. The shifts of metal–metal bonds in GaSe and InSe had the right sign and were 33% too small, but are too few for a test. No shift at a vacancy or a hydride was checked.", "series": "XPS shifts: oxygen vacancies in amorphous In–Zn oxide (In:Zn = 5:1)", "cell": {"name": "cell 2, site 136", "atoms_with_no_defect": "In60 Zn12 O102", "side_Å": 13.31, "film's_density_g/cm³": 6.63}, "charge": "0", "metals_about_the_vacant_site_in_the_perfect_film": "In4", "atoms_within_4_Å_of_the_defect_or_described_below,_by_their_numbers_in_this_cell,_xyz_in_Å": "the vacant site: 0.00 0.00 0.00; In 49: -1.18 0.38 1.24; In 6: -1.04 -0.06 -1.72; O 163: 0.50 1.71 1.69; O 107: 2.68 -0.52 -0.10; In 59: 2.35 1.21 0.92; In 50: 1.71 -1.74 -1.42; O 116: 1.04 -0.17 -2.68; O 138: -1.53 -1.65 2.03; O 79: 1.21 -2.91 0.43; O 172: -1.66 2.76 0.39; O 110: 1.86 2.59 -0.79; O 103: -0.63 2.21 -2.40; O 101: -1.59 -2.22 -2.12; O 128: -3.00 1.00 -1.47; O 167: 2.31 -0.34 2.61; O 72: -3.44 0.15 1.10; In 18: -0.07 3.58 -0.74; Zn 68: 1.25 1.99 -2.83; O 165: -1.11 0.55 3.63; In 35: 2.59 -2.25 1.83", "about_this_form": ["This form is a minimum in r²SCAN, but not in HSE06. Relaxing it in HSE06 in our DFT code led to another structure, with a move of 0.5 Å and a formation energy about 0.1 eV lower. All values here, HSE06's included, are at r²SCAN's structure.", "In r²SCAN this form's highest filled level lies over the conduction edge or within 0.3 eV of it, so in a larger cell the band may take its electrons.", "The film doesn't go back once this defect is undone, so its changes include a lasting rearrangement."], "atoms": [{"line": "O 1s of atom 165", "is": "the most changed O within 4 Å", "neighbours_(and_how_many_O_each_metal_has)": "Zn at 2.06 Å (5 O), In at 2.15 Å (5 O), In at 2.24 Å (6 O), In at 2.40 Å (5 O)", "from_the_defect_Å": 3.84, "in_the_perfect_film": "In at 2.10 Å (5 O), In at 2.12 Å (5 O), In at 2.33 Å (6 O), Zn at 2.46 Å (5 O)", "moved_from_there_Å": 0.38, "initial-state_shift_in_r²SCAN_eV": 0.04, "of_which_the_change_from_the_perfect_film_eV": -0.51, "shift_with_the_hole_eV": {"r²SCAN": -0.16, "LAK": -0.17, "HSE06": -0.19}}, {"line": "In 3d of atom 6", "is": "a metal with a share of the trapped electrons", "neighbours": "O at 2.19, 2.24, 2.27, 2.29 and 2.40 Å; nearest metal In at 2.99 Å", "from_the_defect_Å": 2.01, "in_the_perfect_film": "O at 2.13, 2.17, 2.18, 2.18, 2.19 and 2.20 Å; nearest metal In at 2.89 Å", "moved_from_there_Å": 0.33, "s_electrons_gained_in_r²SCAN": 0.1, "initial-state_shift_in_r²SCAN_eV": 0.1, "of_which_the_change_from_the_perfect_film_eV": 0.28, "shift_with_the_hole_eV": {"r²SCAN": -0.69, "LAK": -0.74, "HSE06": -0.82}}, {"line": "In 3d of atom 49", "is": "a metal with a share of the trapped electrons", "neighbours": "O at 2.19, 2.20, 2.27, 2.40 and 2.57 Å; nearest metal In at 2.99 Å", "from_the_defect_Å": 1.76, "in_the_perfect_film": "O at 2.07, 2.10, 2.12, 2.19 and 2.27 Å; nearest metal Zn at 2.94 Å", "moved_from_there_Å": 0.29, "s_electrons_gained_in_r²SCAN": 0.08, "initial-state_shift_in_r²SCAN_eV": 0.51, "of_which_the_change_from_the_perfect_film_eV": 0.15, "shift_with_the_hole_eV": {"r²SCAN": -0.28, "LAK": -0.31, "HSE06": -0.37}}], "other_atoms_within_4_Å": {"columns": "the atom (and its neighbours), its distance from the defect in Å, its initial-state shift in r²SCAN, and the change in that from the perfect film, in eV", "rows": ["O 163 (In3) 2.45 -0.06 -0.10", "O 107 (In4, was In3) 2.73 -0.43 0.03", "In 59 (5 O) 2.80 -0.05 -0.14", "In 50 (5 O, was 6 O) 2.83 0.06 0.14", "O 116 (In3Zn) 2.88 0.03 0.17", "O 138 (In2Zn2) 3.03 -0.13 -0.19", "O 79 (In3Zn) 3.18 0.01 -0.17", "O 172 (In4) 3.25 0.08 -0.31", "O 110 (In3Zn) 3.29 0.19 0.02", "O 103 (In3Zn, was In4Zn) 3.32 -0.44 -0.27", "O 101 (In3Zn, was In4) 3.46 -0.51 -0.14", "O 128 (In4) 3.48 -0.59 -0.46", "O 167 (In3) 3.50 -0.27 -0.14", "O 72 (In2Zn2) 3.62 0.12 -0.26", "In 18 (5 O) 3.66 0.04 -0.34", "Zn 68 (5 O) 3.68 0.32 0.17", "In 35 (5 O, was 4 O) 3.89 -0.20 -0.10"]}, "initial-state_shifts_in_r²SCAN_of_the_cell's_101_O": {"mean_change_from_the_perfect_film_of_the_13_within_4_Å_eV": -0.18, "greatest_eV": {"here": 0.62, "at_the_same_sites_in_the_perfect_film": 0.62}, "number_over_+0.8_eV": {"here": 0, "at_the_same_sites_in_the_perfect_film": 0}}, "mean_seconds_for_one_hole_on_16_vCPUs,_with_the_last_two_starting_from_r²SCAN's_orbitals": {"the start in PBEsol": 224, "r²SCAN": 339, "LAK": 488, "HSE06": 2275}, "run_times": ["r²SCAN ground state, with core levels and field gradients, in VASP, 2 runs (173 to 174 atoms): 349 to 627 s each on 16 vCPUs (AMD EPYC).", "single points with a core hole in r²SCAN, then LAK, then HSE06, in VASP, 3 runs (173 atoms): 3,099 to 3,480 s each on 16 vCPUs (Intel Xeon).", "LAK ground state, with core levels and field gradients, in VASP (173 atoms): 1,043 s on 16 vCPUs (AMD EPYC).", "HSE06 ground state, with core levels and field gradients, in VASP (173 atoms): 2,700 s on 16 vCPUs (AMD EPYC)."]}